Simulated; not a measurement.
{"formula": "Ni4IrCu4", "space_group": "I4/mmm", "property": "relaxed structure and formation energy", "method": {"name": "r²SCAN", "program": "dft", "known_error": "On magnetic metals in our tests, it missed measured formation enthalpies by 0.08 eV per atom and volumes by 2% on average. Its competing phases and elements may have used any of our builds. Put on one zero, their energies agreed within 0.13 meV per atom in nine of ten, but about one magnetic run in fifty ended in another state."}, "notes": ["A learned potential took the relaxation's first steps, and DFT finished it. No distortion of lower symmetry was looked for, except any that an order of spins or orbitals brings, so the crystal may be unstable against one.", "The values with spin–orbit coupling rest on a further run, with no atom moved and the spins started along c. All the others leave it out.", "The hull is built from a list of measured and predicted phases of these elements, in the same method. Most of those were relaxed by a learned potential and then loosely by DFT, which in a few left the potential's cell as it was.", "In our tests the cohesive energies of 22 transition metals missed by 0.4 eV per atom on average, and a compound carries its elements' errors in proportion.", "The states at the Fermi level are averaged over about 0.1 eV.", "The formation energy is relative to ferromagnetic fcc Ni, fcc Ir and fcc Cu.", "Our list of phases has no other structure of this formula, so none was compared.", "The magnetic orders were compared without spin–orbit coupling, which is strong on Ir, and can change which is lowest."], "caution": "Some of these results are doubtful; see the notes after them.", "structure": {"cell": {"a": 7.568, "c": 3.578}, "sites": [["Ni", "8h", 0.3341, 0.3341, 0], ["Ir", "2a", 0, 0, 0], ["Cu", "8i", 0.3355, 0, 0]], "relaxed_in": "r²SCAN", "before_relaxation": {"source": "a calculated one from the Alexandria database", "space_group": "I4/mmm", "cell": {"a": 7.687, "c": 3.581}, "sites": [["Ni", "8h", 0.3335, 0.3335, 0], ["Ir", "2a", 0, 0, 0], ["Cu", "8i", 0.3348, 0, 0]]}}, "values": {"formation_energy_eV_per_atom": 0.079, "energy_above_hull_meV_per_atom": 83, "cohesive_energy_eV_per_atom": 4.51, "band_gap_eV": 0.0, "states_at_fermi_level_per_eV_per_atom": 1.06, "unenhanced_sommerfeld_coefficient_mJ_per_K2_per_mol_of_atoms": 2.5, "density_g_per_cm3": 11.04, "volume_Å3_per_atom": 11.39, "magnetic_order": "ferromagnetic", "kind_of_order_is_decided_in_this_method": false, "net_moment_μB_per_formula_unit": 2.45, "formation_energy_with_spin_orbit_eV_per_atom": 0.072, "band_gap_with_spin_orbit_eV": 0.0, "states_at_fermi_level_with_spin_orbit_per_eV_per_atom": 0.99, "dimensions_of_bonding": 3, "is_polar": false, "nearest_neighbours_Å": {"Cu–Cu": 2.49, "Ni–Ni": 2.51, "Ni–Ir": 2.52}, "neighbours": {"Ni": "4 Ni (2 at 2.51 and 2 at 2.54 Å), 2 Ir at 2.52 Å and 6 Cu at 2.53 Å [cuboctahedron]", "Ir": "8 Ni at 2.52 Å and 4 Cu at 2.54 Å [cuboctahedron]", "Cu": "5 Cu (1 at 2.49 and 4 at 2.51 Å), 6 Ni at 2.53 Å and 1 Ir at 2.54 Å [cuboctahedron]"}, "shortest_distances_of_other_pairs_Å": {"Ir–Ir": 3.58}, "lowest_mixture_of_other_formulas": [{"formula": "Cu", "share_of_atoms": 0.444}, {"formula": "Ni", "share_of_atoms": 0.333}, {"formula": "NiIr", "space_group": "I4_1/amd", "share_of_atoms": 0.222, "formation_energy_eV_per_atom": -0.021, "structure_is_from": "Alexandria"}], "energy_above_that_mixture_meV_per_atom": 83}, "notes_on_the_results": {"notes": ["The magnetic order is undecided, since the lowest states are too close to rank with confidence. DFT often gives a metal weak moments that the real one lacks, so this one's may not be real."]}, "run_times": {"relaxation_and_ground_state": ["The learned potential PET-OMat, first guess at the structure, which DFT may not use (9 atoms): 8 s on 4 vCPUs (AMD EPYC).", "r²SCAN single point, 5 runs (9 atoms): from 12 s (648 k-points, light settings) to 47 s (648 k-points, spin-polarised, light settings) on 4 vCPUs (Intel Xeon), summing to 2.8 min.", "r²SCAN single point, 10 runs (spin-polarised): from 13 s (9 atoms, 648 k-points, light settings) to 59 s (18 atoms, 648 k-points) on 16 vCPUs, summing to 5.2 min.", "r²SCAN relaxation, 4 runs (spin-polarised, 5 steps): from 9 s (9 atoms, 375 k-points) to 38 s (9 atoms, 1,029 k-points) on 16 vCPUs, summing to 93 s.", "r²SCAN single point, 2 runs (18 atoms, 324 k-points, spin-polarised, light settings): 2.8 to 3.1 min each on 16 vCPUs (Intel Xeon).", "r²SCAN single point with band energies (9 atoms, 1,296 k-points, bands at 229 k-points, spin-polarised): 45 s on 16 vCPUs (Intel Xeon).", "r²SCAN single point with density of states (9 atoms, 192 k-points, 1,536-point k-mesh for the density of states, spin-polarised): 18 s on 16 vCPUs (Intel Xeon).", "r²SCAN+SOC single point with density of states (9 atoms, 192 k-points, 1,536-point k-mesh for the density of states): 74 s on 16 vCPUs (Intel Xeon).", "Together these used 4.2 vCPU-hours."]}}